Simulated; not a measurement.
{"formula": "Mg2Si2AsP3", "space_group": "C2", "property": "surface energy and band edges", "of": {"face": "(0 0 1)", "terminations": ["As, with Mg at 0.65 Å beneath it as cut", "Mg, with P at 0.84 Å beneath it as cut"]}, "method": {"name": "r²SCAN on a slab", "program": "dft"}, "notes": ["The cut breaks 5.9 Mg–P (2.56 Å), 3.0 Mg–As (2.61 Å) and 3.0 Si–As (2.35 Å) bonds per nm², for the two new faces together.", "The slab's two sides differ, so its energy and stress are their means, and any pair of numbers is in the order of the terminations.", "The slab is bare and stoichiometric. A learned potential (PET-OMat) chose its cut.", "The remaining notes are on the crystal's structure and ground state.", "The gap in r²SCAN is typically 20 to 30% too narrow, by our tests."], "caution": "Some of these results are doubtful; see the notes after them.", "values": {"mean_surface_energy_J_per_m2": null, "ionisation_energy_eV": null, "electron_affinity_eV": null}, "structure": {"cell": {"a": 11.771, "b": 5.752, "c": 5.788, "beta": 118.86}, "sites": [["Mg", "4c", 0.129, 0, 0.8723], ["Si", "4c", 0.127, 0.512, 0.3821], ["As", "2a", 0, 0.2937, 0], ["P", "2b", 0, 0.7171, 0.5], ["P", "4c", 0.2502, 0.2594, 0.7063]], "relaxed_in": "r²SCAN", "starting_structure": "a calculated one from the Open Quantum Materials Database", "slab": {"atoms": 32, "thickness_A": 20.3, "surface_cell": {"a": 5.75, "b": 6.55, "gamma": 64.0}}}, "ground_state": {"method": "r²SCAN", "program": "dft", "energy_above_hull_meV_per_atom": 3, "magnetic_order": "none"}, "notes_on_the_results": {"notes": ["As cut, the slab has an electric field inside, from a polar cut or from charge that passes between its sides, and it wasn't relaxed. Another termination of this face needn't have one. Such a field tilts a slab's levels, and makes its energy depend on its thickness. So its figures are unreliable, and none is given as a value."], "on_the_method": {"known_error": "None applies, since it gives no value."}}, "run_times": {"this_property": ["The learned potential PET-OMat, first guess at the structure, which DFT may not use (8 atoms): 11 s on 4 vCPUs (AMD EPYC).", "The learned potential PET-OMat, screening and relaxations of candidate slabs, 3 runs (at most 128 atoms): from 48 s (1 face) to 5.0 min (15 faces) on 16 vCPUs, summing to 6.7 min.", "r²SCAN relaxation in a fixed cell, 8 runs (cell with vacuum): from 26 s (48 atoms, 6 k-points, 6 steps) to 74 s (72 atoms, 6 k-points, 6 steps) on 16 vCPUs (AMD EPYC), summing to 6.6 min.", "r²SCAN single point, 21 runs: from 11 s (16 atoms, 105 k-points) to 1.7 min (32 atoms, 100 k-points, cell with vacuum) on 16 vCPUs, summing to 13 min.", "r²SCAN single point, 6 runs: from 10 s (8 atoms, 80 k-points) to 20 s (8 atoms, 180 k-points) on 4 vCPUs (AMD EPYC), summing to 87 s.", "r²SCAN single point with band energies, 4 runs (cell with vacuum): from 74 s (64 atoms, 8 k-points, bands at 18 k-points) to 2.1 min (64 atoms, 15 k-points, bands at 22 k-points) on 16 vCPUs (AMD EPYC), summing to 6.7 min.", "r²SCAN single point with band energies, 2 runs (8 atoms, bands at 1 k-point): 7 s (60 k-points) and 7 s (48 k-points) on 4 vCPUs (AMD EPYC).", "HSE06 single point with band energies (8 atoms, 60 k-points, bands at 4 k-points): 19 s on 16 vCPUs (AMD EPYC).", "HSE06 single point, 4 runs (48 atoms, 6 k-points, cell with vacuum): 15 to 36 min each on 16 vCPUs (AMD EPYC), summing to 1.9 h.", "Together these used 39 vCPU-hours.", "These runs were for 6 cuts of its faces together."]}}